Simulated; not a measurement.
{"property": "adsorption energy", "adsorbate": "AlHMe2", "adsorbate_name": "hydridodimethylaluminium", "adsorbate_formula": "C2H7Al", "surface": "bare Ir(111)", "series": ["Adsorption of compounds of Al on bare Ir(111), changing the ligands", "Adsorption of AlHMe2 on the close-packed faces of bare metals, changing the metal"], "definition": "The energy of the slab with one adsorbate, less those of the relaxed clean slab and the free adsorbate, so that a negative one means binding. It has no zero-point, thermal or spin–orbit term.", "method": "Plane-wave PAW DFT, with a dipole correction and Gaussian smearing of 0.2 eV, extrapolated to none. r²SCAN+rVV10 relaxed the slabs at a cutoff of 570 eV with a shifted 2×2 mesh, and their energies are single points with a shifted 3×3 mesh. rev-vdW-DF2 and vdW-DF2 each relaxed the lowest structure and its references again, with no search of its own (so a looser form may be lower in it) and with the slab scaled to its own lattice, at 510 eV (570 for vdW-DF2). The free adsorbate is in a box, at Γ with 0.01 eV of smearing, relaxed from a conformer that the learned potential OrbMol chose. The DFT code's cutoffs are the middle of a smooth edge, and its single points have its search for lower electronic states. The slab's runs have no spin.", "slab": "The slab was cut from the bulk crystal, with 4 atomic layers. The lowest 2 are held at the bulk's places. Its cell has 64 Ir, and one adsorbate on one side, which is 0.98 per nm².", "search": "The learned potential PET-MAD with D3 and another learned potential proposed poses from 240 starts and 48 further moves. DFT took a few steps in 11 trials, and went on to relax 7. The search was for the whole molecule, and didn't look for its reactions, whose products may lie much lower. Starts were put in contact, so a barrier may lie between the gas and a structure here.", "known_errors": "Against 16 measured energies of NH₃ and small organic molecules on Cu, Ag, Au and Pt, r²SCAN+rVV10 failed our check. It missed them by 0.22 eV on average (31% of their mean), always binding too strongly, and changes between like cases by 0.22 eV (42%). The other methods' errors in the energies were 11% in rev-vdW-DF2, 34% in vdW-DF2 and 55% in RPBE (4 cases). None of those adsorbates had Al. Against the RPA on its own structures, on Cu, Ru, Mo and TiN, r²SCAN+rVV10 bound molecules more strongly by 0.42 eV on average (44%, in 38 cases), and atoms and radicals by 0.45 eV (12%, in 17). rev-vdW-DF2 did so by 21% and 13%. In 70 random cases, two searches that were at least as thorough as this one differed by over 0.05 eV in five (by up to 1.2 eV, or about 50%), and in a sixth only one of them found a minimum with the molecule whole. So a lower structure is missed in a few per cent or more. In 25 cases, 1.3 to 2 times the area moved the energy by 0.02 eV on average (1%), and 0.19 at most. On ten metallic faces two more held layers moved CO's and O's energies by 0.06 eV on average (2%), and by 0.13 at most. ", "notes": ["The energies count from a single molecule, but its vapour can be largely dimers or larger clusters, from which it would bind less strongly."], "why_null": {"rev-vdW-DF2": "It didn't keep this form in that functional. It is split into C2H6Al (bonded to the surface's Ir) and H (bonded to the surface's Ir). Within the adsorbate 1 Al–H bond opened.", "vdW-DF2": "It didn't keep this form in that functional. It is split into C2H6Al (bonded to the surface's Ir) and H (bonded to the surface's Ir). Within the adsorbate 1 Al–H bond opened."}, "lower_product_from_another_start": {"about": "So in r²SCAN+rVV10 the whole adsorbate is at best metastable. The barrier to this wasn't calculated and may be high, and other products may lie lower.", "binding": "It is split into CH3Al (bonded to the surface's Ir), H (bonded to the surface's Ir) and CH3 (bonded to the surface's Ir). Within the adsorbate 1 Al–H and 1 Al–C bonds opened.", "energy_from_the_same_zero_eV": {"r²SCAN+rVV10": -3.95, "rev-vdW-DF2": -3.51}}, "log10_of_the_desorption_rate_per_s": {"about": "Only an estimate, which takes the binding energy for the barrier. Its prefactor of 1e16 per second is assumed, and could be off by two or three powers of ten. Each 0.1 eV of error in the energy is about another, and r²SCAN+rVV10 mostly binds too strongly, so the true rate is probably higher. A reaction may come first.", "150 °C": {"r²SCAN+rVV10": 10}, "300 °C": {"r²SCAN+rVV10": 11}}, "in_r²SCAN+rVV10": {"geometry": {"about": "A bond here is a distance within 0.4 Å of the sum of two covalent radii, or 0.3 Å with H.", "binding": "1 of its H is bonded to 1 Ir of the surface.", "bonds_to_the_surface": {"adsorbate H (which had bonds to 1 C) to surface Ir": {"ang": [1.99], "bond_index_ICOBI": [0.08]}}, "height_of_its_lowest_C_over_the_outermost_Ir_ang": 2.71, "its_most_changed_bonds_free_and_adsorbed_ang": {"C–H": [[1.092, 1.13], [1.093, 1.087], [1.092, 1.096], [1.096, 1.093]], "Al–C": [[1.948, 1.981], [1.948, 1.938]]}, "largest_move_in_the_slab_but_for_H_ang": {"Ir": 0.06}, "shortest_distance_to_its_periodic_images_ang": 6.28}, "parts_of_the_energy_eV": {"straining_the_slab": 0.04, "straining_the_adsorbate": 0.17, "between_its_periodic_images_without_the_slab": 0.0, "joining_the_two_in_those_shapes": -0.73}, "rVV10's_term_within_the_whole_eV": -0.37, "bader_charges_e": {"net_on_the_adsorbate's_atoms": 0.14, "at_its_closest_bonds_before_and_after": {"adsorbate H (which had bonds to 1 C)": [-0.01, 0.0], "surface Ir": [-0.07, 0.0]}}, "dipole_of_the_free_adsorbate_debye": 0.69, "work_function_clean_and_covered_eV": [5.63, 4.94], "d_band_centre_of_the_clean_site_from_the_fermi_level_eV": {"Ir": -2.32}, "structure": {"about": "In Å, from the slab's nearest atom, with z along the outward normal.", "cell_ang": [[10.844, 0.0, 0.0], [-5.422, 9.391, 0.0], [0.0, 0.0, 28.0]], "adsorbate": ["Al 0.94 0.85 4.11", "H 0.89 0.17 5.54", "C 1.95 2.45 3.68", "H 2.22 3.05 4.55", "H 1.41 3.10 2.98", "H 2.88 2.18 3.17", "C -0.10 0.00 2.65", "H 0.69 0.18 1.85", "H -0.34 -1.05 2.77", "H -1.00 0.60 2.50"], "nearest_atoms_of_the_slab": ["Ir 0.00 0.00 0.00", "Ir 2.74 0.00 -0.06", "Ir 1.36 2.37 -0.07", "Ir -1.36 2.37 -0.06", "Ir -2.73 0.00 -0.06", "Ir 1.37 -2.36 -0.06", "Ir -1.36 -2.36 -0.07", "Ir 4.07 2.35 -0.06", "Ir 2.72 4.70 -0.06", "Ir 0.01 4.70 -0.06"]}}, "orbital_levels_from_the_vacuum_eV": {"about": "An empty level within 1.2 eV of the vacuum is left out.", "r²SCAN+rVV10": {"free_adsorbate": {"highest_filled": -6.74, "lowest_empty": -1.21}}}, "runs_below": "They are those on the slab with its adsorbate, and any that ran out of memory. The references' had like inputs, and are left out with their warnings. The first steps were stopped after six on purpose, which the DFT code can call a failure.", "run_times": ["relaxations with a learned potential, and not DFT (74 atoms): 29 s on one shared H100.", "search for poses with the learned potential PET-MAD-S 1.6.0 and D3 (74 atoms): 793 s on 16 vCPUs (AMD EPYC).", "r²SCAN+rVV10 first steps from several poses in the DFT code, 4 runs (74 atoms): 263 to 1,230 s each on 8 vCPUs (AMD EPYC).", "r²SCAN+rVV10 relaxation, 6 runs (74 atoms): 112 to 846 s each on 8 vCPUs (AMD EPYC).", "r²SCAN+rVV10 single point, 2 runs (74 atoms): 458 to 905 s each on 8 vCPUs (AMD EPYC).", "rev-vdW-DF2 relaxation, 2 runs (74 atoms): 230 to 1,180 s each on 8 vCPUs (AMD EPYC).", "rev-vdW-DF2 single point, 2 runs (74 atoms): 144 to 151 s each on 8 vCPUs (AMD EPYC).", "vdW-DF2 relaxation, 2 runs (74 atoms): 627 to 1,079 s each on 8 vCPUs (AMD EPYC).", "vdW-DF2 single point, 2 runs (74 atoms): 166 to 195 s each on 8 vCPUs (AMD EPYC)."]}